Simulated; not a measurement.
{"formula": "C26H22Br2N2O2", "space_group": "P-1", "property": "refractive index and optical absorption", "method": {"name": "r²SCAN+rVV10 by independent particles, moved to HSE06's gap, without excitons, local fields, phonons or spin–orbit coupling", "program": "dft", "known_error": "In our tests on three crystals of molecules or rare-gas atoms the refractive index was 6 to 9% too high, partly because their relaxed cells are denser than the measured ones."}, "notes": ["Local fields, which are strong in a molecule or a molecular ion, would lower the index most along its bonds, and can halve the birefringence, though they hardly changed a carbonate's.", "The onsets rest on HSE06's gap, which is too narrow in such crystals, and leave out excitons, which lower a real edge and so take back much of that error, or reverse it. In our two tests, that gap lay 0.3 and 0.4 eV above the measured edge of absorption.", "Coordinates of k are in the reciprocal axes of the conventional cell.", "The remaining notes are on the crystal's structure and ground state.", "In a crystal of molecules, the gap in r²SCAN+rVV10 was typically 35 to 45% narrower than by G₀W₀ in our tests."], "values": {"refractive_index_at_long_wavelengths": 1.9, "electronic_permittivity": 3.6, "refractive_index_at_589_nm": 2.0, "refractive_index_at_589_nm_by_polarisation": {"at 26° from a": 1.74, "at 22° from c": 2.06, "at 46° from b": 2.16}, "birefringence_at_long_wavelengths": 0.366, "birefringence_at_589_nm": 0.424, "abbe_number": 8.9, "onset_of_direct_absorption_at_1_per_μm_eV": 2.84, "onset_above_band_gap_eV": 0.06, "onset_of_direct_absorption_at_10_per_μm_eV": 3.34, "direct_absorption_at_589_nm_per_μm": 0, "efficiency_of_an_ideal_solar_cell_0.5_μm_thick_by_direct_absorption_percent": 6.1}, "structure": {"cell": {"a": 7.279, "b": 9.46, "c": 9.459, "alpha": 118.47, "beta": 96.42, "gamma": 104.43}, "sites": [["C", "2i", 0.0222, 0.3427, 0.4469], ["C", "2i", 0.1482, 0.6498, 0.6271], ["C", "2i", 0.1712, 0.4917, 0.5747], ["C", "2i", 0.171, 0.353, 0.0839], ["C", "2i", 0.1821, 0.5186, 0.1882], ["C", "2i", 0.215, 0.1379, 0.8277], ["C", "2i", 0.2173, 0.306, 0.9308], ["C", "2i", 0.2396, 0.6406, 0.1435], ["C", "2i", 0.2646, 0.0923, 0.6802], ["C", "2i", 0.2725, 0.4284, 0.8811], ["C", "2i", 0.286, 0.6003, 0.9935], ["C", "2i", 0.3112, 0.2126, 0.6333], ["C", "2i", 0.3562, 0.4809, 0.6514], ["H", "2i", 0.0417, 0.2197, 0.4022], ["H", "2i", 0.131, 0.2565, 0.1168], ["H", "2i", 0.1478, 0.5564, 0.3068], ["H", "2i", 0.1773, 0.0496, 0.8709], ["H", "2i", 0.2645, 0.7657, 0.7256], ["H", "2i", 0.2492, 0.7721, 0.2253], ["H", "2i", 0.2709, 0.9664, 0.5996], ["H", "2i", 0.338, 0.831, 0.0401], ["H", "2i", 0.3448, 0.1795, 0.5147], ["H", "2i", 0.4244, 0.415, 0.5541], ["H", "2i", 0.4612, 0.6069, 0.7442], ["O", "2i", 0.3461, 0.7192, 0.9548], ["N", "2i", 0.3137, 0.3728, 0.7272], ["Br", "2i", 0.3112, 0.0681, 0.2095]], "relaxed_in": "r²SCAN+rVV10", "starting_structure": "a measured one from the Crystallography Open Database"}, "ground_state": {"method": "r²SCAN+rVV10", "program": "dft", "energy_above_hull_meV_per_atom": 205, "magnetic_order": "none"}, "notes_on_the_results": {"notes": ["Every transition is moved up by 0.69 eV, which makes the least direct gap 2.84 eV, as in HSE06. The band gap in HSE06 is 2.77 eV, and without phonons nothing is absorbed between the two.", "The transition across r²SCAN+rVV10's least direct gap, at a point near k = (0.07, 0.35, 0.06), is weak: its Kane energy 2|p|²/m is 0.17 eV, as a mean over polarisations. The first transition at that point whose mean Kane energy is 1 eV or more lies 1.85 eV higher.", "Some polarisation reaches 1 per μm at 2.84 eV, and at 3.08 eV all of them do, a spread of 0.25 eV. The first polarisation lies at 27° from c and the last at 43° from b, 79° apart.", "Up to 10 eV, the mean ε₂, smoothed by 0.1 eV, has 6 peaks, of which the lowest in energy and the most prominent are 1.5 at 3.4 eV, 4.2 at 4.4 eV, 4.6 at 5.8 eV and 1.9 at 8.0 eV.", "Sunlight (AM1.5G) offers 3.3 mA/cm² above the band gap of 2.77 eV, of which a film 500 nm thick on a mirror, with no reflection at its front, absorbs 2.7 by direct transitions. With only the radiative loss of a perfect absorber with that gap, a film's efficiency would be 6.1%."]}, "run_times": {"this_property": ["HSE06 single point with band energies (54 atoms, 24 k-points, bands at 6 k-points): 28 s on 32 vCPUs (AMD EPYC).", "r²SCAN+rVV10 single point with independent-particle optics (54 atoms, 36 k-points, 211 bands, k·p interpolation between the k-points): 46 s on 16 vCPUs (Intel Xeon).", "r²SCAN+rVV10 single point with independent-particle optics (54 atoms, 36 k-points, 1 k-point for the optics, 70 empty bands): 25 s on 16 vCPUs (AMD EPYC).", "Together these used 34 vCPU-minutes."]}}